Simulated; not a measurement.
{"formula": "CaPd2Al3", "space_group": "P6/mmm", "property": "orbital make-up of the electronic states", "method": {"name": "r²SCAN, with Löwdin's projections of the states", "program": "our DFT code", "known_error": "In our tests on 61 crystals, our DFT code and VASP agreed within 0.05 eV on a centre and 1 point on a share nine times in ten, but another choice of orbitals often changes a share by 10 to 60% of itself, and typically moves a centre by 0.1 eV, or by 0.3 for an early metal's d and 0.7 for a metal's p."}, "notes": ["Our DFT code projects the states on free atoms' orbitals, made orthogonal by Löwdin's method, and our own script averages over energy, so counts and shares are approximate.", "A shell's centre is the mean energy of the middle 80% of its filled states, over all its element's atoms, and its marks are the means around their 10% and 90% points. Its count includes its share of the bonds, so a formally empty shell has one too.", "Energies are from the Fermi level, and states are counted down to −12 eV, or −17 for Al 3p. A shell may have gaps between its marks, so its centre is a mean and needn't be a level. Weight in a distant band can pull a mark far out, and the centre too.", "Densities of states are of both spins, and are converged to about 5%, except beside narrow peaks and in dips. Those at the Fermi level are averaged over about 0.1 eV, so beside a steep edge they take in its tail.", "The rest of the states lies in shells that aren't named, such as most elements' outer s, or in no orbital, as between the atoms. Most metals' empty p shells aren't projected on, so their neighbours' counts and shares take in part of that weight.", "The empty d shell of Ca is projected on for the shares, and not for the counts.", "The d shell of Ca is wide enough to take in part of the neighbours' states, so its weight at the Fermi level can be too high."], "structure": {"cell": {"a": 9.362, "c": 4.237}, "sites": [["Ca", "1a", 0, 0, 0], ["Ca", "2d", "1/3", "2/3", 0.5], ["Pd", "6l", 0.1833, 0.3666, 0], ["Al", "3f", 0.5, 0, 0], ["Al", "6k", 0.3036, 0, 0.5]], "relaxed_in": "r²SCAN", "starting_structure": "a measured one from the Crystallography Open Database"}, "values": {"filled_shells": {"Pd 4d": {"electrons_per_atom": 9.4, "centre_eV": -3.91, "lower_mark_eV": -5.4, "upper_mark_eV": -2.5}, "Al 3p": {"electrons_per_atom": 2.4, "centre_eV": -3.24, "lower_mark_eV": -6.9, "upper_mark_eV": -0.6}}, "states_at_the_fermi_level_per_eV_per_atom": 0.34, "mean_states_per_eV_per_atom_in_ranges_from_the_fermi_level": {"−1.5 to 0 eV": 0.41, "−0.3 to 0 eV": 0.36, "0 to 0.3 eV": 0.38, "0 to 1.5 eV": 0.32}, "shares_at_the_fermi_level_percent": {"Al 3p": 50, "Ca 3d": 18, "Pd 4d": 14, "the rest": 19}, "states_at_the_fermi_level_per_eV_per_atom_of_its_element": {"Ca 3d": 0.36, "Pd 4d": 0.14, "Al 3p": 0.34}}, "ground_state": {"method": "r²SCAN", "program": "our DFT code", "energy_above_hull_meV_per_atom": 0, "magnetic_order": "none"}, "notes_on_the_results": {"notes": ["Within 1.5 eV of the Fermi level the density of states, per eV and atom and averaged over about 0.1 eV, is highest (0.56) at −1.25 eV. It stays above half of that from −1.88 to +0.38 eV. Within 1.5 eV of the Fermi level it is lowest (0.26) at +0.40 eV."]}, "run_times": {"this_property": ["Our DFT code, r²SCAN single point with density of states, 2 runs (18 atoms, 225 k-points, 1,024-point k-mesh for the density of states): 28 to 32 s each on 16 vCPUs (AMD EPYC).", "Of these, the runs added for the analysis of the shells (methods run: r²SCAN) used 7.5 vCPU-minutes.", "Of these, the runs added for the analysis of the Fermi level (methods run: r²SCAN) used 8.5 vCPU-minutes.", "A calculation may also rest on runs that weren't added for it."]}}